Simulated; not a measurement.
{"formula": "Ti3Sn2O10", "space_group": "Cmm2", "property": "pair of antisites", "of": {"defect": "Sn and Ti on each other's sites", "charge": 0}, "method": {"name": "r²SCAN supercell, relaxed in a fixed cell", "program": "dft", "known_error": "It wasn't checked against measurement; in our tests larger cells changed it by up to 0.52 eV, and may change it by more where the two atoms aren't neighbours or leave their sites."}, "notes": ["Two nearby atoms of unlike elements, from among Sn and Ti, were exchanged in a supercell of 120 atoms that repeats every 9.3 Å, and all atoms were relaxed in the fixed cell.", "Only the neutral defect was calculated, though in a crystal with a gap a charged one may cost less.", "An element's sites are numbered in the order in which the structure lists them.", "The values leave out spin–orbit coupling.", "The remaining notes are on the crystal's structure and ground state.", "The gap in r²SCAN is typically 20 to 30% too narrow, by our tests."], "values": {"energy_to_exchange_two_nearby_atoms_eV": -0.2}, "structure": {"cell": {"a": 6.591, "b": 6.597, "c": 15.296}, "sites": [["Ti", "2a", 0, 0, 0], ["Ti", "2a", 0, 0, 0.192], ["Ti", "2a", 0, 0, 0.3916], ["Ti", "2a", 0, 0, 0.591], ["Ti", "2b", 0, 0.5, 0.0917], ["Ti", "2b", 0, 0.5, 0.6894], ["Sn", "2a", 0, 0, 0.791], ["Sn", "2b", 0, 0.5, 0.2893], ["Sn", "2b", 0, 0.5, 0.4926], ["Sn", "2b", 0, 0.5, 0.8946], ["O", "4d", 0.297, 0, 0.3909], ["O", "4d", 0.2999, 0, 0.1869], ["O", "4d", 0.2999, 0, 0.5951], ["O", "4d", 0.3011, 0, 0.9993], ["O", "4d", 0.3088, 0, 0.7879], ["O", "4e", 0, 0.1876, 0.2906], ["O", "4e", 0, 0.1877, 0.4907], ["O", "4e", 0, 0.1913, 0.8978], ["O", "4e", 0, 0.1941, 0.0935], ["O", "4e", 0, 0.1994, 0.6858]], "relaxed_in": "r²SCAN", "starting_structure": "a calculated one from the Materials Project"}, "ground_state": {"method": "r²SCAN", "program": "dft", "energy_above_hull_meV_per_atom": 36, "magnetic_order": "none"}, "notes_on_the_results": {"notes": ["The cheapest pair is Sn2–Ti6 (6.12 Å), whose exchange takes −0.20 eV. Since that is below zero, the crystal is lower with some atoms exchanged than in this order.", "The mean distance to the atoms that were nearest to each site goes from 2.05 to 1.97 Å with Ti on Sn2's site (6 O) and from 1.97 to 2.05 Å with Sn on Ti6's site (6 O).", "The crystal's gap in r²SCAN is 2.20 eV, and the swap leaves no level deep in it, and no free electrons or holes.", "A learned potential (PET-OMat) gave DFT its first guesses, and found no other low minimum by pushing the atoms around this pair, leaving aside any in which it goes back. Also relaxed: Sn1–Ti6 (3.64 Å), 0.01 eV higher; Sn3–Ti5 (6.13 Å), 0.03 eV higher; Sn1–Ti5 (5.66 Å), 0.05 eV higher; Sn4–Ti6 (3.14 Å), 0.06 eV higher; Sn4–Ti4 (5.69 Å), 0.09 eV higher; Sn4–Ti1 (3.67 Å), 0.11 eV higher; Sn4–Ti5 (3.02 Å), 0.16 eV higher; Sn2–Ti1 (5.52 Å), 0.16 eV higher; Sn2–Ti4 (5.67 Å), 0.16 eV higher; Sn3–Ti4 (3.62 Å), 0.16 eV higher; Sn3–Ti6 (3.01 Å), 0.19 eV higher; Sn1–Ti1 (3.20 Å), 0.19 eV higher; and 9 more."]}, "run_times": {"this_property": ["The learned potential PET-OMat, relaxations of a supercell with an antisite pair (120 atoms, 22 defect positions): 3.5 min on 16 vCPUs (AMD EPYC).", "r²SCAN relaxation in a fixed cell, 23 runs (120 atoms, 4 k-points): from 12 s (5 steps) to 85 s (11 steps) on 16 vCPUs, summing to 16 min.", "r²SCAN single point, 51 runs (120 atoms): from 15 s (4 k-points, spin-polarised) to 90 s (16 k-points) on 16 vCPUs, summing to 40 min.", "r²SCAN single point (30 atoms, 64 k-points): 25 s on 4 vCPUs (AMD EPYC 9R45).", "r²SCAN single point (30 atoms, 16 k-points): 11 s on 4 vCPUs (Intel Xeon 6975P-C).", "Together these used 16 vCPU-hours.", "Its runs, timed or not, include those on the perfect crystal."]}}